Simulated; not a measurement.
{"reaction": "InCl(NH2)2 → In(NH2)2 + Cl", "what": "Loss of Cl from diamidochloroindium as a radical, in the gas", "ligands": {"NH2": "amido"}, "about": "Each species is calculated as one uncharged molecule in vacuum, in its lowest form found, whatever its form in a real solid, liquid or vapour. Molecules are chosen to fill series, and some have never been made.", "series": ["Loss of Cl from MCl(NH2)2 as a radical, in the gas", "Loss of X from In(NH2)2X as a radical, in the gas", "Loss of Cl from InClZ2 as a radical, in the gas", "Loss of Cl from InClₙ(NH2)₃₋ₙ as a radical, in the gas"], "method": {"program": "The DFT code, in Gaussian basis sets, with all electrons and scalar relativity (X2C).", "structures": "Shapes, conformers and spins were searched with the learned potential OrbMol-v2. The lowest few of each spin were then relaxed in PBE0-D3(BJ), which also gave the harmonic vibrations. That used x2c-TZVPPall on C and H, and the energies' basis on other atoms.", "energies": "Single points on those structures, each with a search for lower electronic states, in x2c-TZVPPall (quadruple zeta from K on) with added diffuse functions, and with no counterpoise correction. Open shells are unrestricted, and so is a singlet where that lowers it. Each species has the spin that is lowest in ωB97M-V, which is the main method. ωB97M(2) is a double hybrid.", "CCSD(T)": "On restricted Hartree–Fock orbitals, in x2c-TZVPPall, plus MP2's change on going to x2c-QZVPPall with added diffuse functions. Hf to Hg instead have cc-pwCVTZ-PP and cc-pwCVQZ-PP, with core potentials. The valence is correlated, with any shells just under it, and the rest is frozen. It isn't extrapolated to a complete basis.", "thermal_terms": "An ideal gas at 1 bar, of rigid rotors with PBE0-D3(BJ)'s unscaled harmonic vibrations. The entropy of modes under about 100 cm⁻¹ is damped by Grimme's formula. Only one conformer counts, so entropies and free energies of floppy molecules are rough. All the methods share these terms, and the spin–orbit shift.", "charges_and_bond_orders": "Intrinsic charges and spin populations come from the DFT code's own form of intrinsic atomic orbitals, and bond orders are Wiberg–Mayer indices in similar orbitals.", "spin_orbit_coupling": "Its shift is that of self-consistent two-component PBE0, in a triple-zeta basis with spin–orbit core potentials on heavy atoms. A light degenerate radical has its first-order lowering instead, and a free F, Cl or Br atom has its hydride's shift plus that lowering (an atom's from the DFT code's built-in PBE atom)."}, "check_against_measurements": "This reaction counts as unchecked, as the check had too few cases like it. On 36 measured main-group bond enthalpies (nearly all to H, halogens or alkyls, and none of them to Ga or In), ωB97M-V is off by a mean of 10 kJ/mol (3.1%), and passes the marks that were set beforehand.", "check_of_the_search": "Of 139 random reactions that were searched again, with 2.5 times the effort and other random starts, 0 of 263 species and 2 of 32 saddles came out over 4 kJ/mol lower. The largest fall in a barrier was 41 kJ/mol (13%). The reaction enthalpies moved by a mean of 0.1 kJ/mol (0.04%). That leaves out 1 whose repeat hadn't ended.", "products_less_reactants": {"enthalpy_at_298_K_kJ_per_mol": {"ωB97M-V": 399.3, "PBE0-D3(BJ)": 389.2, "r²SCAN-D4": 385.9, "ωB97M(2)": 396.3, "CCSD(T)": 390.2}, "agreement": "The 5 values agree on its sign. They span 13 kJ/mol, or 3% of ωB97M-V's.", "its_parts_kJ_per_mol": {"ωB97M-V electronic energy": 407.4, "spin–orbit shift": -3.7, "PBE0-D3(BJ) zero-point energy": -6.5, "heating to 298 K": 2.1}, "PBE0-D3(BJ)_entropy_at_298_K_J_per_mol_K": 131, "ωB97M-V_Gibbs_energy_at_1_bar_kJ_per_mol": {"298 K": 360, "500 K": 333, "700 K": 306}, "D3(BJ)_dispersion's_part_of_PBE0's_value_kJ_per_mol": 3.9}, "the_broken_bond_in_PBE0-D3(BJ)": {"ligand": "Cl", "distances_Å": {"In–Cl": 2.336}, "bond_order": 0.86, "relaxed_force_constant_N_per_m": 195, "ligand's_intrinsic_charge_e": -0.42, "ligand's_Bader_charge_e": -0.62, "electronic_energy_to_part_the_unrelaxed_fragments_kJ_per_mol": 409, "their_relaxation_afterwards_kJ_per_mol": {"the rest": -13, "the ligand": 0}}, "ceilings_on_the_rate": {"method": "A rough ceiling, as no path was searched: the equilibrium constant, times the rate at which the two products would rejoin if every collision of hard spheres 5 Å across did so, and at most kT/h. A barrier to rejoining, a change of spin or the need to line up makes the real rate lower, perhaps by powers of ten. It's the forward rate alone, in the high-pressure limit, so a small molecule at a reactor's pressure can be far slower, and a surface far faster. The rates aren't checked against measurements, and an error of 10 kJ/mol changes one 8-fold at 300 °C. The methods share their entropies, whose error can be tenfold too, and isn't in the spread.", "200 °C": {"log10_of_the_rate_per_s": {"ωB97M-V": -27.3, "PBE0-D3(BJ)": -26.2, "r²SCAN-D4": -25.8, "ωB97M(2)": -27.0, "CCSD(T)": -26.3}, "spread_across_methods_in_powers_of_ten": 1.5, "in_ωB97M-V": {"set_by": "the products' parting", "ΔH_kJ_per_mol": 399, "log10_of_the_prefactor_of_exp(−ΔH/RT)_per_s": 16.8}}, "300 °C": {"log10_of_the_rate_per_s": {"ωB97M-V": -19.6, "PBE0-D3(BJ)": -18.7, "r²SCAN-D4": -18.4, "ωB97M(2)": -19.4, "CCSD(T)": -18.8}, "spread_across_methods_in_powers_of_ten": 1.2, "in_ωB97M-V": {"set_by": "the products' parting", "ΔH_kJ_per_mol": 399, "log10_of_the_prefactor_of_exp(−ΔH/RT)_per_s": 16.8}}, "400 °C": {"log10_of_the_rate_per_s": {"ωB97M-V": -14.2, "PBE0-D3(BJ)": -13.5, "r²SCAN-D4": -13.2, "ωB97M(2)": -14.0, "CCSD(T)": -13.5}, "spread_across_methods_in_powers_of_ten": 1.0, "in_ωB97M-V": {"set_by": "the products' parting", "ΔH_kJ_per_mol": 399, "log10_of_the_prefactor_of_exp(−ΔH/RT)_per_s": 16.8}}}, "species": [{"species": "InCl(NH2)2", "name": "diamidochloroindium", "formula": "H4ClInN2", "spin": "singlet", "starts_relaxed": {"by the learned potential": 32, "by DFT, until clearly higher": 3}, "in_PBE0-D3(BJ)": {"bonds_to_the_centre": [{"ligand": "Cl", "count": 1, "distances_Å": {"In–Cl": 2.336}, "bond_order": 0.86, "relaxed_force_constant_N_per_m": 195, "ligand's_intrinsic_charge_e": -0.42}, {"ligand": "NH2", "count": 2, "distances_Å": {"In–N": 2.01}, "bond_order": 0.93, "relaxed_force_constant_N_per_m": 253, "ligand's_intrinsic_charge_e": -0.35}], "angles_degrees": {"Cl–In–N": [115], "N–In–N": [129]}, "centre's_charge_e": {"intrinsic": 1.12, "Bader": 1.61}, "dipole_moment_D": 3.49, "highest_filled_level_eV": -7.43, "orbital_gap_eV": 5.86, "zero_point_energy_kJ_per_mol": 134.7, "entropy_at_298_K_J_per_mol_K": 357, "strongest_harmonic_infrared_bands_[cm⁻¹,km/mol]": [[354, 50], [435, 71], [456, 171], [636, 50], [820, 58]], "atoms_Å": "In 0.000 0.000 0.000; Cl -1.985 1.215 0.197; N 1.552 1.019 -0.770; H 1.507 2.019 -0.638; H 2.478 0.700 -0.526; N -0.182 -1.982 0.284; H -0.962 -2.256 0.863; H 0.642 -2.479 0.590"}}, {"species": "In(NH2)2", "name": "diamidoindium", "formula": "H4InN2", "spin": "doublet", "⟨S²⟩_in_ωB97M-V": 0.757, "starts_relaxed": {"by the learned potential": 32, "by DFT, until clearly higher": 3}, "in_PBE0-D3(BJ)": {"bonds_to_the_centre": [{"ligand": "NH2", "count": 2, "distances_Å": {"In–N": 2.071}, "bond_order": 0.96, "relaxed_force_constant_N_per_m": 181, "ligand's_intrinsic_charge_e": -0.36}], "angles_degrees": {"N–In–N": [111]}, "centre's_charge_e": {"intrinsic": 0.72, "Bader": 1.0}, "centre's_intrinsic_spin_population": 0.63, "dipole_moment_D": 0.92, "highest_filled_level_eV": -5.65, "orbital_gap_eV": 2.71, "zero_point_energy_kJ_per_mol": 128.3, "entropy_at_298_K_J_per_mol_K": 323, "strongest_harmonic_infrared_bands_[cm⁻¹,km/mol]": [[450, 112], [474, 53], [567, 60], [755, 22], [1539, 40]], "atoms_Å": "In 0.000 0.000 0.000; N 0.701 1.558 -1.170; H 1.460 1.320 -1.796; H 1.004 2.357 -0.624; N -1.360 0.677 1.407; H -1.845 -0.047 1.921; H -2.068 1.285 1.008"}}, {"species": "Cl", "name": "chlorine atom", "formula": "Cl", "smiles": "[Cl]", "spin": "doublet", "⟨S²⟩_in_ωB97M-V": 0.752}], "run_times": ["search over shapes, conformers and spins, with the learned potential OrbMol-v2, 2 runs (7 to 8 atoms): 35 to 39 s each on 4 vCPUs (AMD EPYC).", "PBE0-D3(BJ) relaxations and vibrations, in the DFT code, 3 runs (1 to 8 atoms): 5 to 501 s each on 4 vCPUs (AMD EPYC, Intel Xeon).", "single points in four functionals, with PBE0's charges and bond orders, in the DFT code, 3 runs (1 to 8 atoms): 7 to 76 s each on 4 vCPUs (AMD EPYC, Intel Xeon).", "PBE0 single points without and with spin–orbit coupling, in the DFT code, 3 runs (2 to 8 atoms): 3 to 41 s each on 4 vCPUs (AMD EPYC).", "CCSD(T) in a triple-zeta basis, and MP2 in a quadruple-zeta one, in the DFT code, 2 runs (7 to 8 atoms): 29 to 38 s each on 8 vCPUs (AMD EPYC).", "CCSD(T) in a triple-zeta basis, and MP2 in a quadruple-zeta one, in the DFT code (1 atoms): 4 s on 4 vCPUs (AMD EPYC).", "PBE0-D3(BJ) single points of the two unrelaxed fragments, in the DFT code (7 atoms): 8 s on 4 vCPUs (AMD EPYC)."]}